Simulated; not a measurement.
{"formula": "ZrTaMo2", "space_group": "Imm2", "property": "relaxed structure and formation energy", "method": {"name": "r²SCAN", "program": "dft", "known_error": "On alloys and other crystals with few anions or none in our tests, it missed measured formation enthalpies by 0.05 eV per atom and volumes by 1.5% on average. Its competing phases and elements may have used any of our builds. Put on one zero, their energies agreed within 0.13 meV per atom in nine of ten, but about one magnetic run in fifty ended in another state."}, "notes": ["A learned potential took the relaxation's first steps, and DFT finished it. No distortion of lower symmetry was looked for, except any that an order of spins or orbitals brings, so the crystal may be unstable against one.", "The values with spin–orbit coupling rest on a further run, with no atom moved. All the others leave it out.", "The hull is built from a list of measured and predicted phases of these elements, in the same method. Most of those were relaxed by a learned potential and then loosely by DFT, which in a few left the potential's cell as it was.", "In our tests the cohesive energies of 22 transition metals missed by 0.4 eV per atom on average, and a compound carries its elements' errors in proportion.", "The states at the Fermi level are averaged over about 0.1 eV.", "A label such as Mo1 counts that element's sites, in the structure's order.", "The formation energy is relative to ω-Zr (lower in r²SCAN than its usual form), bcc Ta and bcc Mo.", "Our list of phases has no other structure of this formula, so none was compared."], "structure": {"cell": {"a": 3.251, "b": 4.58, "c": 9.461}, "sites": [["Zr", "2a", 0, 0, 0], ["Ta", "2b", 0, 0.5, 0.2319], ["Mo", "2a", 0, 0, 0.4847], ["Mo", "2b", 0, 0.5, 0.7563]], "relaxed_in": "r²SCAN", "before_relaxation": {"source": "a calculated one from the Alexandria database", "space_group": "Imm2", "cell": {"a": 3.256, "b": 4.602, "c": 9.505}, "sites": [["Zr", "2a", 0, 0, 0], ["Ta", "2b", 0, 0.5, 0.2327], ["Mo", "2a", 0, 0, 0.4861], ["Mo", "2b", 0, 0.5, 0.756]]}}, "values": {"formation_energy_eV_per_atom": -0.057, "energy_above_hull_meV_per_atom": 93, "cohesive_energy_eV_per_atom": 6.28, "band_gap_eV": 0.0, "states_at_fermi_level_per_eV_per_atom": 0.78, "unenhanced_sommerfeld_coefficient_mJ_per_K2_per_mol_of_atoms": 1.84, "density_g_per_cm3": 10.94, "volume_Å3_per_atom": 17.61, "magnetic_order": "none", "formation_energy_with_spin_orbit_eV_per_atom": -0.06, "band_gap_with_spin_orbit_eV": 0.0, "states_at_fermi_level_with_spin_orbit_per_eV_per_atom": 0.78, "dimensions_of_bonding": 3, "is_polar": true, "nearest_neighbours_Å": {"Mo–Mo": 2.7, "Zr–Mo": 2.81, "Ta–Mo": 2.82}, "neighbours": {"Zr": "8 Mo (4 at 2.81, 2 at 2.92 and 2 at 3.25 Å), 4 Ta (2 at 3.01 and 2 at 3.17 Å) and 2 Zr at 3.25 Å", "Ta": "8 Mo (4 at 2.82, 2 at 2.85 and 2 at 3.31 Å), 4 Zr (2 at 3.01 and 2 at 3.17 Å) and 2 Ta at 3.25 Å", "Mo1": "4 Mo (2 at 2.70 and 2 at 3.25 Å), 4 Zr at 2.81 Å and 4 Ta (2 at 2.85 and 2 at 3.31 Å)", "Mo2": "4 Mo (2 at 2.70 and 2 at 3.25 Å), 4 Ta at 2.82 Å and 4 Zr (2 at 2.92 and 2 at 3.25 Å)"}, "lowest_mixture_of_other_formulas": [{"formula": "Zr2TaMo3", "space_group": "R-3m", "share_of_atoms": 0.75, "formation_energy_eV_per_atom": -0.134, "structure_is_by_analogy": true}, {"formula": "TaMo", "space_group": "Pm-3m", "share_of_atoms": 0.25, "formation_energy_eV_per_atom": -0.199, "structure_is_from": "OQMD"}], "energy_above_that_mixture_meV_per_atom": 93}, "notes_on_the_results": {"notes": ["No lower state came from starting with parallel or opposed spins."]}, "run_times": {"relaxation_and_ground_state": ["The learned potential PET-MAD, first guess at the structure, which DFT may not use (4 atoms): 12 s on 4 vCPUs (AMD EPYC).", "r²SCAN single point, 17 runs: from 8 s (4 atoms, 128 k-points, spin-polarised) to 50 s (8 atoms, 240 k-points, spin-polarised, light settings) on 4 vCPUs (Intel Xeon), summing to 5.6 min.", "r²SCAN single point (8 atoms, 288 k-points, spin-polarised, light settings): 8 s on 16 vCPUs (AMD EPYC).", "r²SCAN relaxation (4 atoms, 540 k-points, 6 steps): 19 s on 4 vCPUs (Intel Xeon).", "r²SCAN relaxation (4 atoms, 3,000 k-points, 7 steps): 44 s on 16 vCPUs (Intel Xeon).", "r²SCAN single point with band energies (4 atoms, 648 k-points, bands at 478 k-points): 30 s on 4 vCPUs (Intel Xeon).", "r²SCAN single point with density of states (4 atoms, 2,000 k-points): 54 s on 4 vCPUs (Intel Xeon).", "r²SCAN+SOC single point with density of states (4 atoms, 2,000 k-points): 35 s on 16 vCPUs (Intel Xeon).", "Together these used 53 vCPU-minutes."]}}